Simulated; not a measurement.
{"formula": "YRh6In5", "space_group": "Cmmm", "property": "optical response and colour of a metal", "method": {"name": "r²SCAN", "program": "dft", "known_error": "In our tests on 21 metals, its reflectance near 633 nm missed the measured one by 4 percentage points in the median, but by 19 to 28 in copper, TiN and AuAl₂, and in an earlier test by 38 in VN."}, "notes": ["The spectrum is that of independent particles, without local fields or spin–orbit coupling. The free electrons' damping isn't calculated, but taken as 0.1 eV. The transitions between bands are smeared by 0.1 eV, and their lifetimes, which would smooth peaks and dips, are left out.", "A reflectance is a flat surface's at normal incidence, and the colour is that of its mirror reflection in daylight. They and ε are means over polarisations. The film is free-standing and has that mean ε, and the sunlight is AM1.5G. The sphere is far smaller than the wavelength, and a value for a range is a mean over photon energy.", "The lowest plasmon is taken as the first energy at which ε₁ rises through zero with an ε₂ under 2, or under 5 if that zero is sharp. The strongest peak of energy loss can lie far higher. Over 8 eV ε₁ often grazes zero, so the plasmon can be many eV wide, and another zero could have counted. Its energy hasn't been tested against measurement."], "values": {"unscreened_plasma_energy_of_free_electrons_eV": 3.61, "least_unscreened_plasma_energy_over_polarisations_eV": 3.43, "polarisation_of_plasmon_and_onset": "none, as they are those of the mean ε", "lowest_plasmon_eV": 12.81, "interband_onset_eV": null, "reflectance_percent": {"450 nm": 48, "550 nm": 49, "633 nm": 49, "650 nm": 49}, "permittivity_at_633_nm": {"ε1": 3.5, "ε2": 18}, "interband_ε2": {"0.5 eV": 41, "0.75 eV": 30, "1 eV": 27, "1.25 eV": 22, "1.5 eV": 20, "2 eV": 18, "3 eV": 12, "5 eV": 8.8}, "colour_CIELAB": {"L*": 75, "a*": 0, "b*": 1, "C*": 1}, "sunlight_absorbed_by_an_opaque_piece_percent": 48, "daylight_through_a_10_nm_film_percent": 26, "width_of_hyperbolic_range_eV": 0.0, "absorption_of_a_small_sphere_in_water_um2_per_um3": {"400 to 700 nm": 16, "700 to 1350 nm": 6.0}, "mean_interband_ε2_from_800_to_2500_nm": 26}, "structure": {"cell": {"a": 4.516, "b": 13.557, "c": 6.64}, "sites": [["Y", "2a", 0, 0, 0], ["Rh", "4l", 0, 0.5, 0.2618], ["Rh", "8n", 0, 0.1701, 0.2553], ["In", "2d", 0, 0, 0.5], ["In", "4i", 0, 0.3335, 0], ["In", "4j", 0, 0.334, 0.5]], "relaxed_in": "r²SCAN", "starting_structure": "a calculated one from the Alexandria database"}, "ground_state": {"method": "r²SCAN", "program": "dft", "energy_above_hull_meV_per_atom": 3, "magnetic_order": "none"}, "notes_on_the_results": {"notes": ["The free electrons' plasma energy is 3.61 eV (3.6 along a, 3.4 along b and 3.8 along c). The mean ε₁ first rises through zero at 0.97 eV, but with an ε₂ of 29 that is too damped to count as a plasmon. The lowest zero that is sharp, or has little loss, is the plasmon at 12.81 eV.", "The mean ε₂ of the transitions between bands is already over 1 at 0.3 eV, the lowest energy that is looked at, so no onset is given. A clear window, in which it stays under 1 just above the plasmon, is looked for only where the plasmon lies under 5 eV.", "At 633 nm, depending on the polarisation, it reflects 47% along a, 49% along b and 53% along c, a contrast of 6 points.", "The absorption of a small sphere of it in water has no strong, clear peak between 0.5 and 5 eV, but rises to 46 μm² per μm³ by 5 eV. The sphere's plasmon needs ε₁ near −3.5 and a small ε₂.", "From 2.13 eV to 3.19 eV, ε₁ is negative for one polarisation and positive for another, and that is the widest of several such stretches. But to count as hyperbolic it has to be larger in size than ε₂ in both, and no such range is 0.05 eV wide. Within that stretch it comes nearest at 2.73 eV, where ε is 1.4 + 16i along a, 1.1 + 14i along b and −1.3 + 14i along c."]}, "run_times": {"this_property": ["r²SCAN single point with independent-particle optics (12 atoms, 320 k-points, 80-point k-mesh for the optics, 187 bands, k·p interpolation between the k-points): 2.1 min on 4 vCPUs (AMD EPYC)."]}}